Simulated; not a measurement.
{"material": "Fm-3m ZrN(100) on P2₁3 RhSi(100)", "family": "joints between two conductors", "design": {"substrate": "RhSi", "film": "ZrN", "fit": 1}, "method": "One abrupt interface between two stoichiometric slabs in vacuum, at 0 K, with the film strained to the substrate. Indices are on the axes of each space group's standard setting. Each crystal was relaxed beforehand in r²SCAN+rVV10 in VASP. The learned potential PET-MAD ranked its faces and endings, and with D3 chose the arrangement, and but for magnetic metals and some other magnets set the film's thinning and inner displacements and each slab's far face, which DFT holds as they are. r²SCAN+rVV10 in our DFT code (PAW, 480 eV, dipole correction) relaxed up to 6 Å on each side of the interface, and the same atoms of each slab alone, for up to three pairs of endings. The values are those of the pair with the highest work of separation less the cost of its two cuts, which is the potential's less what the bare slabs gain in DFT.", "check_against_measurements": {"summary": "The works were compared with published values for 30 pairs. The 6 pairs of solid elements, whose values rest on estimated surface energies, were 0.27 J/m² off (root mean square), but the 24 of a metal on a carbide, nitride or boride, mostly measured as liquid drops and then raised by 28% (the median by which the solid metals' calculated surface energies exceed their liquids' measured surface tensions), were 1.3 J/m² too high on average, and their differences hardly beat predicting none (1.15 against 1.26 J/m²). The work functions of 41 faces, nearly all of elements, were 0.31 eV off, and 0.11 eV too low on average. Works between other compounds, and the distance, are unchecked. About a fifth of the library was added after this comparison: most of its magnets, ordered alloys and semimetals, every crystal of over 24 atoms, and those with Pr, Nd or a noble gas.", "properties": {"work of separation": {"bar": "missed, with an error in a change of 1.18 J/m², against a bar of 0.45 and 1.44 for predicting no change", "least_change_taken_as_resolved": "1.45 J/m²"}, "contact potential": {"bar": "missed, with an error in a change of 0.41 eV, against a bar of 0.30 and 0.82 for predicting no change", "least_change_taken_as_resolved": "0.45 eV"}}}, "warnings": ["Nothing tests how far the two crystals would react in time, or whether this interface could be grown. Other faces, endings or oxygen contents can give very different values."], "substrate": {"formula": "RhSi", "space_group": "P2_13", "lattice_lengths_A": [4.678, 4.678, 4.678], "face": "(100)", "cells_in_the_ending": 1, "outer_planes_before_relaxing": "RhSi, RhSi at 0.9 Å, RhSi at 2.3 Å", "on_the_relaxed_bare_face": "each element's outermost atom lies at a depth of 0.0 Å for Rh and 0.0 Å for Si", "bare_work_function_eV": 4.6}, "film": {"formula": "ZrN", "space_group": "Fm-3m", "lattice_lengths_A": [4.58, 4.58, 4.58], "face": "(100)", "cells_in_the_ending": 1, "outer_planes_before_relaxing": "ZrN, ZrN at 2.3 Å", "on_the_relaxed_bare_face": "each element's outermost atom lies at a depth of 0.0 Å for N and 0.1 Å for Zr", "note": "The lattice lengths are the unstrained crystal's, and the bare levels the strained film's.", "bare_work_function_eV": 2.16}, "fit": "2 cells of ZrN(100) on 1 of RhSi(100), with [010] along [010], in 21.9 Å² and 44 atoms; the film is strained by +2.1% and +2.1% in the plane and −0.5% along its normal", "values": {"work_of_separation_J_per_m2": 2.47, "shortest_distance_across_A": 2.3, "contact_potential_eV": -2.44}, "standard_errors": {}, "definitions": {"work_of_separation_J_per_m2": "The energy to part the interface into two relaxed slabs, with the film still strained.", "shortest_distance_across_A": "The shortest distance between an atom of the substrate and one of the film.", "contact_potential_eV": "The film's work function less the substrate's, on the bare faces that join."}, "search": ["the learned potential PET-MAD, with D3's dispersion, relaxed 32 placings, and has a work of separation of 2.58 J/m² for this one", "RhSi ends, before relaxing and in one cell of its face, in RhSi, RhSi at 0.9 Å, RhSi at 2.3 Å", "ZrN ends, before relaxing and in one cell of its face, in ZrN, ZrN at 2.3 Å"], "other_endings": [], "bonding": "shortest distance across 2.30 Å (N–Rh, the film's atom first); contacts within 1.17 times their covalent radii and 0.7 Å of both atoms' shortest: N–Rh 4.6 per nm² at 2.30 Å, Zr–Si 13.7 per nm² at 2.75–3.11 Å, Zr–Rh 13.7 per nm² at 2.80–3.35 Å", "structure": {"cell_A": [[4.678, 0.0, 0.0], [0.0, 4.678, 0.0], [0.0, 0.0, 38.4]], "symbols": "Rh Si Si Rh Rh Si Si Rh Rh Si Si Rh Rh Si Si Rh Rh Si Si Rh Zr N Zr N Zr N Zr N Zr N Zr N Zr N Zr N Zr N Zr N Zr N Zr N", "substrate_atoms": 20, "positions_from_the_learned_potential_A": [[1.88, 2.72, 7.35], [4.17, 1.92, 7.33], [1.93, 0.41, 8.0], [4.24, 4.27, 8.13], [0.42, 1.89, 9.6], [2.77, 2.77, 9.55], [0.43, 4.25, 10.4], [2.77, 0.45, 10.44], [1.89, 2.8, 11.87], [4.24, 1.91, 11.89], [1.9, 0.44, 12.72], [4.23, 4.22, 12.76], [0.44, 1.88, 14.18], [2.77, 2.78, 14.19], [0.4, 4.23, 15.08], [2.79, 0.46, 15.05], [1.86, 2.81, 16.47], [4.24, 1.9, 16.58], [1.78, 0.52, 17.2], [4.19, 4.24, 17.42], [3.59, 3.96, 30.89], [1.26, 3.96, 31.07], [3.59, 1.62, 28.72], [3.59, 3.96, 28.76], [3.59, 3.96, 26.46], [1.25, 3.96, 26.46], [3.59, 1.62, 24.18], [3.59, 3.96, 24.18], [3.6, 3.96, 21.91], [3.59, 1.61, 21.8], [3.56, 1.63, 19.49], [3.6, 3.91, 19.7], [1.25, 1.62, 30.89], [3.59, 1.62, 31.07], [1.25, 3.96, 28.72], [1.26, 1.62, 28.76], [1.25, 1.62, 26.46], [3.59, 1.62, 26.46], [1.25, 3.96, 24.18], [1.25, 1.62, 24.18], [1.25, 1.61, 21.9], [1.26, 3.96, 21.84], [1.29, 3.91, 19.59], [1.21, 1.68, 19.77]], "relaxed_positions_A": [[1.88, 2.72, 7.35], [4.17, 1.92, 7.33], [1.93, 0.41, 8.0], [4.24, 4.27, 8.13], [0.42, 1.89, 9.6], [2.77, 2.77, 9.55], [0.43, 4.25, 10.4], [2.77, 0.45, 10.44], [1.89, 2.8, 11.87], [4.24, 1.91, 11.89], [1.89, 0.44, 12.72], [4.23, 4.23, 12.75], [0.42, 1.87, 14.2], [2.76, 2.77, 14.22], [0.38, 4.23, 15.09], [2.78, 0.44, 15.07], [1.83, 2.82, 16.5], [4.23, 1.9, 16.6], [1.77, 0.54, 17.22], [4.17, 4.23, 17.5], [3.61, 3.97, 30.91], [1.27, 3.97, 31.09], [3.61, 1.63, 28.74], [3.61, 3.97, 28.78], [3.61, 3.97, 26.48], [1.27, 3.97, 26.48], [3.61, 1.63, 24.2], [3.61, 3.97, 24.2], [3.63, 3.97, 21.94], [3.62, 1.62, 21.83], [3.58, 1.65, 19.5], [3.65, 3.93, 19.72], [1.27, 1.63, 30.91], [3.61, 1.63, 31.09], [1.27, 3.97, 28.74], [1.27, 1.63, 28.78], [1.27, 1.63, 26.48], [3.61, 1.63, 26.48], [1.27, 3.97, 24.2], [1.27, 1.63, 24.2], [1.28, 1.62, 21.93], [1.29, 3.97, 21.86], [1.31, 3.92, 19.61], [1.25, 1.68, 19.79]], "largest_force_eV_per_A": 0.017}, "run_times": ["structure search with the learned potential PET-MAD and D3 (44 atoms): 96 s on 16 vCPUs (AMD EPYC).", "r²SCAN+rVV10 relaxation of a slab in our DFT code, 3 runs (20 to 44 atoms): 18 to 63 s each on 16 vCPUs (AMD EPYC).", "r²SCAN+rVV10 single point of a slab in our DFT code, 3 runs (20 to 44 atoms): 16 to 77 s each on 16 vCPUs (AMD EPYC)."]}